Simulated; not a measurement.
{"formula": "CaAg2Sn3", "space_group": "Immm", "property": "relaxed structure and formation energy", "method": {"name": "r²SCAN", "program": "dft", "known_error": "On alloys and other crystals with few anions or none in our tests, it missed measured formation enthalpies by 0.05 eV per atom and volumes by 1.5% on average. Its competing phases and elements may have used any of our builds. Put on one zero, their energies agreed within 0.13 meV per atom in nine of ten, but about one magnetic run in fifty ended in another state."}, "notes": ["A learned potential took the relaxation's first steps, and DFT finished it. No distortion of lower symmetry was looked for, except any that an order of spins or orbitals brings, so the crystal may be unstable against one.", "The values with spin–orbit coupling rest on a further run, with no atom moved. All the others leave it out.", "The hull is built from a list of measured and predicted phases of these elements, in the same method. Most of those were relaxed by a learned potential and then loosely by DFT, which in a few left the potential's cell as it was.", "In our tests the cohesive energies of 22 transition metals missed by 0.4 eV per atom on average, and a compound carries its elements' errors in proportion.", "The states at the Fermi level are averaged over about 0.1 eV.", "A label such as Ag1 counts that element's sites, in the structure's order.", "The formation energy is relative to fcc Ca, fcc Ag and grey Sn.", "Our list of phases has no other structure of this formula, so none was compared.", "r²SCAN puts grey tin, the reference for Sn, about 0.1 eV per atom too far below white tin, the metal (against the real difference in Mehl et al., arXiv:2010.07168). So a metal's formation energy can be about 0.1 eV too high for each Sn atom, as our fit to measured intermetallics also finds, with a wide scatter. That changes its energy above the hull only where elemental Sn is a competing phase."], "structure": {"cell": {"a": 4.568, "b": 8.916, "c": 14.403}, "sites": [["Ca", "4i", 0, 0, 0.3696], ["Ag", "4g", 0, 0.3464, 0], ["Ag", "4j", 0.5, 0, 0.1921], ["Sn", "4h", 0, 0.3387, 0.5], ["Sn", "8l", 0, 0.215, 0.1789]], "relaxed_in": "r²SCAN", "before_relaxation": {"source": "a calculated one from the Alexandria database", "space_group": "Immm", "cell": {"a": 4.595, "b": 9.062, "c": 14.405}, "sites": [["Ca", "4i", 0, 0, 0.3693], ["Ag", "4g", 0, 0.3477, 0], ["Ag", "4j", 0.5, 0, 0.1944], ["Sn", "4h", 0, 0.3388, 0.5], ["Sn", "8l", 0, 0.2119, 0.1791]]}}, "values": {"formation_energy_eV_per_atom": -0.171, "energy_above_hull_meV_per_atom": 111, "cohesive_energy_eV_per_atom": 3.11, "band_gap_eV": 0.0, "states_at_fermi_level_per_eV_per_atom": 0.39, "unenhanced_sommerfeld_coefficient_mJ_per_K2_per_mol_of_atoms": 0.91, "density_g_per_cm3": 6.93, "volume_Å3_per_atom": 24.44, "magnetic_order": "none", "formation_energy_with_spin_orbit_eV_per_atom": -0.17, "band_gap_with_spin_orbit_eV": 0.0, "states_at_fermi_level_with_spin_orbit_per_eV_per_atom": 0.38, "dimensions_of_bonding": 3, "is_polar": false, "nearest_neighbours_Å": {"Ag–Ag": 2.74, "Ag–Sn": 2.82, "Ca–Ag": 3.26}, "neighbours": {"Ca": "6 Ag (4 at 3.26 and 2 at 3.43 Å), 8 Sn (2 at 3.35, 4 at 3.49 and 2 at 3.56 Å) and 1 Ca at 3.76 Å", "Ag1": "1 Ag at 2.74 Å, 4 Sn (2 at 2.82 and 2 at 2.83 Å) and 4 Ca at 3.26 Å", "Ag2": "8 Sn (4 at 2.99, 2 at 3.12 and 2 at 3.15 Å) and 2 Ca at 3.43 Å", "Sn1": "4 Ag (2 at 2.82 and 2 at 3.12 Å), 5 Sn (1 at 2.88 and 4 at 3.48 Å) and 2 Ca at 3.56 Å", "Sn2": "4 Ag (1 at 2.83, 2 at 2.99 and 1 at 3.15 Å), 4 Sn (2 at 3.13 and 2 at 3.48 Å) and 3 Ca (1 at 3.35 and 2 at 3.49 Å)"}, "lowest_mixture_of_other_formulas": [{"formula": "CaAgSn", "space_group": "P-6m2", "share_of_atoms": 0.5, "formation_energy_eV_per_atom": -0.564, "structure_is_by_analogy": true}, {"formula": "Sn", "share_of_atoms": 0.333}, {"formula": "Ag", "share_of_atoms": 0.167}], "energy_above_that_mixture_meV_per_atom": 111}, "notes_on_the_results": {"notes": ["No lower state came from starting with parallel spins."]}, "run_times": {"relaxation_and_ground_state": ["The learned potential PET-MAD, first guess at the structure, which DFT may not use (12 atoms): 12 s on 4 vCPUs (AMD EPYC).", "r²SCAN single point, 4 runs (12 atoms): from 11 s (45 k-points, spin-polarised) to 41 s (128 k-points, spin-polarised, light settings) on 4 vCPUs, summing to 92 s.", "r²SCAN single point (12 atoms, 324 k-points): 8 s on 16 vCPUs (AMD EPYC).", "r²SCAN relaxation, 2 runs (12 atoms): 13 s (324 k-points, 5 steps) and 25 s (135 k-points, 8 steps) on 16 vCPUs.", "r²SCAN single point with band energies (12 atoms, 144 k-points, bands at 135 k-points): 30 s on 16 vCPUs (Intel Xeon).", "r²SCAN single point with density of states (12 atoms, 96 k-points, 768-point k-mesh for the density of states): 32 s on 16 vCPUs (Intel Xeon).", "r²SCAN+SOC single point with density of states (12 atoms, 96 k-points, 768-point k-mesh for the density of states): 37 s on 16 vCPUs (AMD EPYC).", "Together these used 46 vCPU-minutes."]}}